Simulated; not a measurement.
{"formula": "Fe2As", "space_group": "P4/nmm", "property": "the elastic constants, and the bulk, shear and Young's moduli, in HSE06+D3", "method": {"name": "small strains in HSE06, starting from the crystal as relaxed in HSE06+D3", "program": "dft", "run_in": "HSE06+D3", "in_general": "The crystal is relaxed in HSE06, with D3 dispersion if its ground state is in HSE06+D3 or has layers, chains or molecules, and strained slightly along each independent direction, in its magnetic order. Each cell's atoms are relaxed on a coarse k-mesh, and r²SCAN's change of stress on a fine one corrects for that, except in magnetic, correlated or nearly gapless insulators. The moduli are Hill's means at 0 K. The DFT code relaxes the crystal and each strained cell's atoms, and gives the stresses. Our own scripts combine them and fit the constants.", "caveats": ["Those differ slightly, which adds to the error of any difference between the runs, and can by itself fail a check."]}, "caution": "Some of these results are doubtful; see the notes after them.", "values": {"bulk_modulus_in_HSE06+D3_in_GPa": null, "shear_modulus_in_HSE06+D3_in_GPa": null, "Young's_modulus_in_HSE06+D3_in_GPa": null}, "structure": {"origin_choice": 2, "cell": {"a": 3.668, "c": 6.091}, "sites": [["Fe", "2a", 0.75, 0.25, 0], ["Fe", "2c", 0.25, 0.25, 0.3123], ["As", "2c", 0.25, 0.25, 0.7136]], "relaxed_in": "HSE06+D3", "starting_structure": "a measured one from the Crystallography Open Database"}, "notes_on_the_results": {"notes": ["There are no reliable elastic constants in HSE06+D3. A strained cell lies 21.4 meV per atom lower than it would if its stress were linear in the strain, so the stresses give no reliable elastic constants. That can happen where a strain lets an open shell's orbitals or spins settle into another state, or where the crystal is near an instability.", "A linear fit to the stresses all the same gives, in GPa, C₁₁ = −116, C₁₂ = 404, C₁₃ = 79.8, C₃₃ = 79.7, C₄₄ = 19.9, C₆₆ = 51.4 (atoms relaxed under strains of about 2%, x along a and y in the plane of a and b). By those the crystal would be mechanically unstable. These numbers may be far off, and don't count as results."]}, "run_times": {"this_calculation": ["r²SCAN+rVV10 relaxation in a fixed cell for the elastic constants, 5 runs (6 atoms, 3,564 k-points, spin-polarised): from 1.7 min (4 steps) to 13 min (5 steps) on 16 vCPUs, summing to 26 min.", "HSE06+D3 relaxation in a fixed cell for the elastic constants, 5 runs (6 atoms, 128 k-points, spin-polarised): from 3.0 min (6 steps) to 39 min (10 steps) on 16 vCPUs, summing to 56 min.", "r²SCAN+rVV10 single point for the elastic constants, 9 runs (6 atoms, spin-polarised): from 6 s (128 k-points) to 10 s (216 k-points) on 4 vCPUs (AMD EPYC), summing to 74 s.", "r²SCAN+rVV10 single point for the elastic constants, 5 runs (6 atoms, 3,564 k-points, spin-polarised): 32 s to 3.8 min each on 16 vCPUs, summing to 7.6 min.", "HSE06+D3 single point for the elastic constants, 4 runs (6 atoms, 216 k-points, spin-polarised): 72 s to 12 min each on 16 vCPUs, summing to 22 min.", "Together these used 30 vCPU-hours."]}}